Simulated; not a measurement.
{"formula": "AgGa3Al", "space_group": "P6_3mc", "property": "Bader charges", "method": {"name": "r²SCAN, with Bader's analysis of the density", "program": "our DFT code", "known_error": "In our tests on over 100 crystals, our DFT code's and VASP's mean charges of an element differed by 0.01 e in the median, and by about 0.3 e at most, in perchlorates, where our DFT code's match a calculation with all the electrons."}, "notes": ["Sites are numbered by element in the order of the structure's list, and are given only where an element's atoms differ by 0.05 e or more.", "A Bader charge is not an oxidation state: in a salt it's usually smaller, and in an alloy it also counts how the atoms share the space.", "Our own script averages the atoms' charges, and gives any maximum of the density on a bond between two like atoms of a non-metal or metalloid to those atoms.", "Electrons between the atoms, as in an electride, count as an atom's unless the density has a maximum there."], "structure": {"cell": {"a": 2.939, "c": 22.727}, "sites": [["Ag", "2b", "1/3", "2/3", 0], ["Ga", "2a", 0, 0, 0.1009], ["Ga", "2b", "1/3", "2/3", 0.4006], ["Ga", "2b", "1/3", "2/3", 0.704], ["Al", "2a", 0, 0, 0.3031]], "relaxed_in": "r²SCAN", "starting_structure": "a calculated one from the Alexandria database"}, "values": {"mean_charges_e": {"Ag": -0.13, "Ga": -0.13, "Al": 0.53}, "charges_of_unlike_sites_e": {"Ga1": 0.08, "Ga2": -0.22, "Ga3": -0.26}, "mean_basin_volumes_Å3": {"Ag": 17.8, "Ga": 17.6, "Al": 14.3}}, "ground_state": {"method": "r²SCAN", "program": "our DFT code", "energy_above_hull_meV_per_atom": 99, "magnetic_order": "none"}, "run_times": {"this_property": ["Our DFT code, r²SCAN single point with Bader charges (10 atoms, 867 k-points): 36 s on 4 vCPUs (AMD EPYC)."]}}